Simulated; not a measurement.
{"formula": "Li3PmHo2S6", "space_group": "C2/m", "property": "electric field gradients and quadrupole couplings", "method": {"name": "r²SCAN", "program": "our DFT code", "known_error": "In our tests on 74 crystals, 83 quadrupole couplings of various elements lay typically 10% from the measured ones, and within 25% four times in five, though small ones can be far off."}, "notes": ["The gradients are for atoms at rest. Vzz is the tensor's principal value of largest size. A coupling is the size of eQVzz/h, for the isotope's tabulated quadrupole moment Q (Stone, IAEA, INDC(NDS)-0833, 2021). A site's number counts its element's sites in the structure's order.", "Any hyperfine field from the 4f moments of Pm and Ho is left out.", "The remaining notes are on the crystal's structure and ground state.", "Pm and Ho are calculated as trivalent, with their 4f electrons held in the core, so those moments and levels are left out. Their PAW files are pslibrary's, regenerated with an added f projector that was set by agreement with VASP.", "The gap in r²SCAN is usually too narrow, but the 4f levels that are left out, above all Pr's and Tb's, can really lie inside a wide gap, and make the real one narrower still."], "caution": "Some of these results are doubtful; see the notes after them.", "values": {"sites": {"Li1": {"Vzz_1e21_V_per_m2": -0.038, "asymmetry": 0.87, "Vzz_axis": "towards a neighbouring S", "isotope": "7Li", "quadrupole_coupling_size_MHz": 0.037, "highest_NQR_line_MHz": 0.02}, "Li2": {"Vzz_1e21_V_per_m2": 0.027, "asymmetry": 0.09, "Vzz_axis": "along c", "isotope": "7Li", "quadrupole_coupling_size_MHz": 0.026, "highest_NQR_line_MHz": 0.013}, "Pm": {"Vzz_1e21_V_per_m2": null}, "Ho": {"Vzz_1e21_V_per_m2": null}, "S1": {"Vzz_1e21_V_per_m2": -0.35, "asymmetry": 0.73, "isotope": "33S", "quadrupole_coupling_size_MHz": 0.588, "highest_NQR_line_MHz": 0.319}, "S2": {"Vzz_1e21_V_per_m2": -0.42, "asymmetry": 0.86, "isotope": "33S", "quadrupole_coupling_size_MHz": 0.711, "highest_NQR_line_MHz": 0.397}}}, "structure": {"cell": {"a": 6.81, "b": 11.802, "c": 6.581, "beta": 110.09}, "sites": [["Li", "2a", 0, 0, 0], ["Li", "4g", 0, 0.3289, 0], ["Pm", "2d", 0, 0.5, 0.5], ["Ho", "4h", 0, 0.1664, 0.5], ["S", "4i", 0.2413, 0, 0.7513], ["S", "8j", 0.246, 0.1711, 0.2501]], "relaxed_in": "r²SCAN", "starting_structure": "a calculated one from the Alexandria database"}, "ground_state": {"method": "r²SCAN", "program": "our DFT code", "energy_above_hull_meV_per_atom": 4, "magnetic_order_without_4f_moments": "none"}, "notes_on_the_results": {"notes": ["In 10²¹ V/m², Vzz comes out as +3.44 (asymmetry 0.08) at Pm and +1.53 (asymmetry 0.10) at Ho. That isn't given as a value, since the 4f electrons are frozen as a round shell, which leaves out their own gradient.", "Where the asymmetry is near 1, Vzz's sign and axis say little."]}, "run_times": {"this_property": ["Our DFT code, r²SCAN single point with electric field gradients (12 atoms, 180 k-points): 18 s on 4 vCPUs (Intel Xeon)."]}}